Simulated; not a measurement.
{"formula": "KCuSe", "space_group": "P6_3/mmc", "property": "spin–orbit splittings at the band edges", "method": {"name": "r²SCAN with spin–orbit coupling", "program": "dft", "known_error": "In our tests on 11 semiconductors with no atom heavier than tellurium, r²SCAN's split-off energies were typically 5% under the measured ones (in Carrier and Wei, arXiv:cond-mat/0403409), while its gaps are usually too narrow, and its spin splittings have had only one test against measurement (Sakano et al., arXiv:1205.3005)."}, "notes": ["The bands, and so the gap, were made self-consistent with spin–orbit coupling, with no atom moved.", "The crystal has an inversion, which with time reversal keeps every level twofold, so no band's spins are split.", "The remaining notes are on the crystal's structure and ground state.", "A real form can lie above another if it is made at high pressure or temperature. DFT can also misrank two forms, as r²SCAN puts rutile above anatase, and hcp Co above bcc.", "r²SCAN puts Cu's and Ag's filled d levels too high, so such a compound's gap is typically 0.6 to 1.1 eV too narrow, and can close."], "structure": {"cell": {"a": 4.157, "c": 9.654}, "sites": [["K", "2a", 0, 0, 0], ["Cu", "2c", "1/3", "2/3", 0.25], ["Se", "2d", "1/3", "2/3", 0.75]], "relaxed_in": "r²SCAN", "starting_structure": "a measured one from the Crystallography Open Database"}, "values": {"r²SCAN_gap_without_the_coupling_eV": 0.61, "r²SCAN_gap_with_the_coupling_eV": 0.6, "valence_top_at": "Γ", "conduction_bottom_at": "Γ", "valence_spin_splitting_meV": 0, "valence_spin_splitting_coefficient_α_eV_Å": 0, "conduction_spin_splitting_meV": 0, "conduction_spin_splitting_coefficient_α_eV_Å": 0}, "ground_state": {"method": "r²SCAN", "program": "dft", "energy_above_hull_meV_per_atom": 13, "magnetic_order": "none"}, "notes_on_the_results": {"notes": ["Without the coupling, neither edge is a threefold level that lies clear of the other bands, so no split-off energy is given.", "The remaining notes are on the crystal's structure and ground state.", "Another structure of this formula, one from Alexandria in space group Cmcm, lies 8 meV per atom below the crystal."]}, "run_times": {"this_property": ["r²SCAN+SOC single point with band energies (6 atoms, 147 k-points, with a search for the band edges over many further k-points): 8 s on 16 vCPUs (AMD EPYC)."]}}